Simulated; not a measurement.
{"material": "amorphous B₂O₃ on 4H-SiC", "family": "amorphous insulators on GaN and silicon carbide", "design": {"channel": "4H-SiC", "host": "B", "guest": null, "share": 0.1, "nitrogen": 0}, "what": "one cell of amorphous B₂O₃", "formula": "B52O78", "method": "Quenched from the melt with the learned potential PET-MAD, which also gave the vibrations, and relaxed with its cell in r²SCAN (our DFT code). The gap with vibrations is from one snapshot, so its difference from the gap at rest is noisy. A gap is at Γ. It passes over one filled level for every 20 anions, and up to as many empty ones that are spread over fewer than ten atoms. The optical permittivity is from r²SCAN in VASP.", "check_against_measurements": {"summary": "Barriers for holes were compared with 18 photoemission values from three groups, mostly of simple oxides on GaN. A change of insulator within one group's values was 0.63 eV off, against 1.03 eV for predicting no change, but among the metal oxides alone it was hardly better than predicting no change. Barriers for electrons failed the same check (1.6 eV off, no better than no change), and oxynitrides, the interface's own dipole and the other properties are unchecked.", "properties": {"barrier for holes": {"bar": "missed, with an error in a change of 0.63 eV, where 0.5 was allowed and predicting no change gives 1.03", "least_change_taken_as_resolved": "0.65 eV"}}, "failed": {"barrier for electrons": "an error in a change of 1.63 eV, against a bar of 0.50 and 1.60 for predicting no change"}}, "known_limit": "Against 12 measured cases on GaN and SiC, ten of this method's conduction edges were within about 0.8 eV, as often high as low. MgO's was about 3 eV too low, and that of an oxide of Al and Ti 1.5 eV too high. So a change in the barrier for electrons between insulators was no better than predicting none.", "caveats": ["By our own rule, a cell is partly crystallised if its cations' strongest Bragg peak is over half a perfect crystal's. Glassy ones have 0.15 to 0.4 of it, and some lie between.", "The hybrid's gaps of these glasses can miss those of real films by about 2 eV either way. Silica's is 9.9 eV against a measured 8.9 (Afanas'ev and Stesmans, 2000), and MgO's barriers on GaN are 2.3 eV for holes and 0.1 for electrons, against a measured 1.2 and 2.8 (Supardan and colleagues, 2019)."], "quench_ps": 14.1, "partly_crystallised": false, "density_g_cm3": 1.464, "optical_permittivity_zz": 1.853, "gap_ev": {"r2scan": 5.798, "hse06": 6.935, "dielectric_dependent_pbe0": 10.547, "dielectric_dependent_pbe0_with_vibrations": 10.098}, "cations": {"B": {"anions_around": 3.019, "median_bond_angstrom": 1.369}}, "largest_force_left_ev_angstrom": 0.024, "structure_from_learned_potential": {"lattice_angstrom": [[12.607, 0.0, 0.0], [0.0, 12.607, 0.0], [0.0, 0.0, 12.607]], "sites_fractional": [["O", 0.2784, 0.7016, 0.7398], ["B", 0.4661, 0.035, 0.094], ["B", 0.5042, 0.8402, 0.1541], ["O", 0.4278, 0.2465, 0.2653], ["O", 0.7669, 0.2181, 0.307], ["O", 0.9916, 0.0967, 0.7815], ["O", 0.0038, 0.7821, 0.4764], ["O", 0.3647, 0.0702, 0.0793], ["B", 0.1, 0.3641, 0.7749], ["O", 0.879, 0.5301, 0.8815], ["B", 0.5462, 0.6151, 0.333], ["O", 0.9692, 0.5807, 0.5865], ["O", 0.2145, 0.3623, 0.7807], ["B", 0.8323, 0.6966, 0.7548], ["O", 0.333, 0.77, 0.9048], ["O", 0.6731, 0.7773, 0.6091], ["O", 0.2409, 0.9205, 0.8317], ["O", 0.4602, 0.6133, 0.2685], ["B", 0.9659, 0.4903, 0.8618], ["O", 0.6045, 0.6045, 0.5956], ["O", 0.5661, 0.4755, 0.7261], ["O", 0.8243, 0.3801, 0.6374], ["B", 0.8077, 0.2867, 0.6898], ["O", 0.1457, 0.736, 0.3676], ["O", 0.5159, 0.882, 0.6248], ["B", 0.9385, 0.1812, 0.0834], ["O", 0.9963, 0.3527, 0.4975], ["O", 0.4478, 0.6576, 0.8109], ["B", 0.2083, 0.6263, 0.7034], ["B", 0.4451, 0.9633, 0.606], ["B", 0.0057, 0.6452, 0.6664], ["B", 0.2781, 0.435, 0.7385], ["O", 0.8772, 0.2435, 0.7579], ["O", 0.5441, 0.1092, 0.0922], ["B", 0.6361, 0.7902, 0.2933], ["O", 0.0171, 0.1561, 0.1552], ["B", 0.0739, 0.8102, 0.3998], ["B", 0.9274, 0.0174, 0.8144], ["O", 0.4893, 0.4385, 0.8918], ["B", 0.8258, 0.2855, 0.3697], ["O", 0.6376, 0.0941, 0.2533], ["O", 0.4926, 0.93, 0.0979], ["B", 0.8971, 0.7768, 0.4808], ["B", 0.195, 0.3233, 0.4209], ["B", 0.0819, 0.3621, 0.5684], ["O", 0.5677, 0.6035, 0.9475], ["O", 0.2376, 0.5248, 0.6902], ["B", 0.1452, 0.9343, 0.2765], ["O", 0.762, 0.6364, 0.6942], ["B", 0.5405, 0.6709, 0.8681], ["O", 0.1101, 0.3177, 0.3524], ["O", 0.2926, 0.1134, 0.5694], ["O", 0.2917, 0.6853, 0.2692], ["B", 0.0104, 0.3278, 0.3929], ["O", 0.6029, 0.8201, 0.1966], ["B", 0.509, 0.3156, 0.2814], ["B", 0.554, 0.4373, 0.4356], ["B", 0.6147, 0.3846, 0.1129], ["B", 0.9777, 0.2063, 0.7837], ["B", 0.2354, 0.0294, 0.8395], ["O", 0.388, 0.0013, 0.688], ["B", 0.0633, 0.0582, 0.152], ["O", 0.525, 0.347, 0.3848], ["O", 0.3869, 0.4207, 0.7344], ["O", 0.6038, 0.7539, 0.8424], ["O", 0.9241, 0.3088, 0.3313], ["O", 0.2887, 0.9117, 0.0133], ["O", 0.3597, 0.1279, 0.3912], ["O", 0.6014, 0.7082, 0.3532], ["B", 0.634, 0.1262, 0.1475], ["B", 0.283, 0.8647, 0.9156], ["O", 0.0382, 0.9859, 0.0736], ["O", 0.7939, 0.7693, 0.8254], ["O", 0.5542, 0.4314, 0.5438], ["O", 0.7192, 0.1699, 0.0995], ["B", 0.6097, 0.8573, 0.5843], ["O", 0.2448, 0.0785, 0.936], ["O", 0.8378, 0.8697, 0.4798], ["O", 0.8334, 0.9938, 0.765], ["O", 0.6303, 0.0781, 0.6077], ["O", 0.0589, 0.2648, 0.8155], ["O", 0.1103, 0.6637, 0.6787], ["O", 0.9377, 0.6992, 0.7325], ["O", 0.7124, 0.2356, 0.6677], ["O", 0.0714, 0.9086, 0.3536], ["B", 0.8207, 0.3986, 0.5314], ["O", 0.7848, 0.3207, 0.4621], ["B", 0.3526, 0.7094, 0.8162], ["O", 0.8446, 0.6833, 0.4864], ["B", 0.3573, 0.2273, 0.3465], ["B", 0.8814, 0.5861, 0.525], ["O", 0.8278, 0.4997, 0.4909], ["O", 0.234, 0.0886, 0.7479], ["B", 0.6962, 0.81, 0.8443], ["O", 0.6999, 0.0949, 0.4302], ["O", 0.4316, 0.0017, 0.5052], ["O", 0.1361, 0.029, 0.2265], ["O", 0.9588, 0.9599, 0.9029], ["O", 0.0602, 0.4565, 0.8403], ["B", 0.2219, 0.7627, 0.2945], ["B", 0.6599, 0.0439, 0.5122], ["B", 0.4778, 0.4461, 0.7836], ["O", 0.5564, 0.4603, 0.0647], ["B", 0.701, 0.1372, 0.3285], ["O", 0.9209, 0.1133, 0.9999], ["B", 0.3937, 0.6921, 0.2338], ["B", 0.3591, 0.0839, 0.4885], ["B", 0.9739, 0.0181, 0.9917], ["O", 0.2929, 0.3055, 0.3795], ["O", 0.0589, 0.3792, 0.6681], ["O", 0.421, 0.7735, 0.1693], ["B", 0.2954, 0.02, 0.0134], ["B", 0.7424, 0.877, 0.4352], ["O", 0.6833, 0.9179, 0.8568], ["O", 0.7134, 0.3578, 0.0768], ["B", 0.3028, 0.0693, 0.6692], ["O", 0.5816, 0.5275, 0.3825], ["B", 0.6764, 0.1384, 0.6903], ["O", 0.1827, 0.3496, 0.5249], ["B", 0.575, 0.5025, 0.6222], ["O", 0.2255, 0.8641, 0.2542], ["B", 0.5399, 0.4994, 0.9648], ["B", 0.7326, 0.9986, 0.8058], ["O", 0.6578, 0.927, 0.5023], ["O", 0.8773, 0.2691, 0.0927], ["B", 0.7692, 0.2663, 0.091], ["B", 0.6779, 0.6699, 0.6369], ["O", 0.6759, 0.0902, 0.7866], ["O", 0.7172, 0.8505, 0.3369], ["O", 0.5803, 0.3388, 0.205]]}, "structure_after_r2scan": {"lattice_angstrom": [[12.824, 0.198, 0.198], [0.198, 12.319, 0.93], [0.198, 0.93, 13.068]], "sites_fractional": [["O", 0.2242, 0.6874, 0.7888], ["B", 0.4971, 0.0526, 0.0892], ["B", 0.5484, 0.8707, 0.182], ["O", 0.411, 0.3233, 0.2583], ["O", 0.7764, 0.2385, 0.311], ["O", 0.9232, 0.0712, 0.7913], ["O", 0.0132, 0.8089, 0.4906], ["O", 0.4147, 0.0827, 0.0282], ["B", 0.0729, 0.3234, 0.7777], ["O", 0.8462, 0.5252, 0.8111], ["B", 0.5778, 0.6204, 0.3565], ["O", 0.9776, 0.5795, 0.5799], ["O", 0.1813, 0.331, 0.7942], ["B", 0.8063, 0.6335, 0.744], ["O", 0.3363, 0.7562, 0.903], ["O", 0.6628, 0.7515, 0.5679], ["O", 0.255, 0.9242, 0.8301], ["O", 0.4841, 0.6759, 0.3485], ["B", 0.9255, 0.4627, 0.8228], ["O", 0.5902, 0.5787, 0.5693], ["O", 0.5229, 0.4502, 0.7049], ["O", 0.8042, 0.3764, 0.6187], ["B", 0.7989, 0.2759, 0.6783], ["O", 0.192, 0.8308, 0.4622], ["O", 0.5107, 0.8663, 0.5876], ["B", 0.931, 0.2047, 0.0697], ["O", 0.995, 0.331, 0.509], ["O", 0.4052, 0.6357, 0.794], ["B", 0.1693, 0.6209, 0.7354], ["B", 0.4409, 0.9531, 0.5695], ["B", 0.9855, 0.6442, 0.6577], ["B", 0.2414, 0.4143, 0.7532], ["O", 0.8634, 0.2552, 0.7593], ["O", 0.5411, 0.1296, 0.1372], ["B", 0.6777, 0.7765, 0.2914], ["O", 0.0128, 0.197, 0.1357], ["B", 0.092, 0.8636, 0.4372], ["B", 0.911, 0.9854, 0.8674], ["O", 0.4511, 0.4025, 0.8733], ["B", 0.8372, 0.2939, 0.3705], ["O", 0.639, 0.119, 0.2879], ["O", 0.5427, 0.9492, 0.0995], ["B", 0.9108, 0.7973, 0.4739], ["B", 0.1976, 0.3303, 0.4415], ["B", 0.0728, 0.3483, 0.5775], ["O", 0.5405, 0.561, 0.9054], ["O", 0.1994, 0.5175, 0.7268], ["B", 0.157, 0.9936, 0.2989], ["O", 0.736, 0.5952, 0.6721], ["B", 0.5057, 0.6397, 0.8294], ["O", 0.121, 0.3047, 0.3781], ["O", 0.29, 0.1153, 0.5341], ["O", 0.3578, 0.7957, 0.3971], ["B", 0.0191, 0.3102, 0.4111], ["O", 0.6368, 0.8058, 0.1967], ["B", 0.5122, 0.3392, 0.2767], ["B", 0.5551, 0.4158, 0.4301], ["B", 0.592, 0.3793, 0.0954], ["B", 0.9433, 0.1809, 0.7908], ["B", 0.2687, 0.0348, 0.8111], ["O", 0.3799, 0.9789, 0.6492], ["B", 0.072, 0.1021, 0.1509], ["O", 0.5395, 0.3281, 0.3802], ["O", 0.3459, 0.3984, 0.7295], ["O", 0.5673, 0.7224, 0.7886], ["O", 0.9418, 0.2923, 0.3476], ["O", 0.358, 0.9148, 0.9794], ["O", 0.3641, 0.1629, 0.3644], ["O", 0.6696, 0.6757, 0.3461], ["B", 0.6334, 0.1425, 0.1816], ["B", 0.3137, 0.8633, 0.9053], ["O", 0.0629, 0.0224, 0.0885], ["O", 0.7538, 0.7005, 0.8105], ["O", 0.5411, 0.404, 0.5351], ["O", 0.7201, 0.1758, 0.1246], ["B", 0.6058, 0.8428, 0.5532], ["O", 0.3125, 0.088, 0.8828], ["O", 0.8433, 0.8882, 0.4643], ["O", 0.8301, 0.9156, 0.867], ["O", 0.6705, 0.0305, 0.6219], ["O", 0.0364, 0.2145, 0.8156], ["O", 0.079, 0.6658, 0.6947], ["O", 0.8972, 0.6875, 0.697], ["O", 0.7286, 0.2024, 0.6532], ["O", 0.0735, 0.9454, 0.3559], ["B", 0.8209, 0.4082, 0.5159], ["O", 0.7902, 0.3427, 0.4458], ["B", 0.3203, 0.6925, 0.8263], ["O", 0.8696, 0.6995, 0.4662], ["B", 0.3532, 0.2748, 0.342], ["B", 0.899, 0.5946, 0.5113], ["O", 0.8491, 0.5122, 0.4771], ["O", 0.248, 0.0899, 0.7141], ["B", 0.6646, 0.7586, 0.8098], ["O", 0.7145, 0.1165, 0.4508], ["O", 0.4335, 0.0119, 0.4729], ["O", 0.1411, 0.0834, 0.2286], ["O", 0.9789, 0.9637, 0.9481], ["O", 0.0081, 0.4058, 0.8404], ["B", 0.2706, 0.8605, 0.3908], ["B", 0.682, 0.0354, 0.52], ["B", 0.4381, 0.4183, 0.7679], ["O", 0.5095, 0.4173, 0.0391], ["B", 0.7089, 0.1602, 0.3471], ["O", 0.9188, 0.1244, 0.0092], ["B", 0.4387, 0.7779, 0.3309], ["B", 0.3607, 0.0981, 0.4564], ["B", 0.9885, 0.0363, 0.0143], ["O", 0.2968, 0.3365, 0.4022], ["O", 0.0425, 0.3565, 0.6729], ["O", 0.4668, 0.859, 0.2535], ["B", 0.3609, 0.0271, 0.9653], ["B", 0.7489, 0.8844, 0.4245], ["O", 0.6605, 0.8682, 0.8219], ["O", 0.6873, 0.3609, 0.0496], ["B", 0.3035, 0.0617, 0.633], ["O", 0.582, 0.5105, 0.3703], ["B", 0.7047, 0.0982, 0.6917], ["O", 0.1745, 0.3541, 0.5384], ["B", 0.5508, 0.4767, 0.6037], ["O", 0.2561, 0.9498, 0.3162], ["B", 0.5014, 0.4594, 0.9366], ["B", 0.7348, 0.9423, 0.8263], ["O", 0.6623, 0.9302, 0.4844], ["O", 0.8597, 0.2894, 0.0639], ["B", 0.7552, 0.276, 0.0798], ["B", 0.6626, 0.6387, 0.609], ["O", 0.7111, 0.0522, 0.7907], ["O", 0.7267, 0.8556, 0.3346], ["O", 0.5872, 0.358, 0.2016]]}, "run_times": ["r²SCAN and HSE06 on the channel's crystal in our DFT code (8 atoms): 8 s on 16 vCPUs (Intel Xeon).", "melt, quench and vibrations of the glass with PET-MAD, 6 runs (130 atoms): 1,594 to 1,760 s each on 4 vCPUs (Intel Xeon).", "r²SCAN relaxation of the glass in our DFT code, 6 runs (130 atoms): 505 to 1,236 s each on 16 vCPUs (AMD EPYC, Intel Xeon).", "levels of the glass in our DFT code, once with HSE06 and twice with dielectric-dependent PBE0, 6 runs (130 atoms): 222 to 370 s each on 16 vCPUs (AMD EPYC, Intel Xeon).", "melt and quench of the insulator on the channel with PET-MAD, 10 runs (305 atoms): 872 to 2,175 s each on 16 vCPUs (AMD EPYC, Intel Xeon).", "r²SCAN relaxation of the stack in our DFT code, 10 runs (401 atoms): 221 to 956 s each on 16 vCPUs (AMD EPYC, Intel Xeon)."]}